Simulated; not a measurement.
{"property": "binding of a point defect to a dislocation", "host": "GaP", "host_structure": "zinc-blende", "dislocation": "Lomer edge dislocation", "burgers_vector": "1/2⟨110⟩, 3.86 Å long", "line": "⟨110⟩", "glide_plane": "{001}", "core": "P core", "form": "5/7 ring (rings as seen along the line)", "defect": "N in place of P", "series": ["Substitutes for P, and its vacancy, at the Lomer edge dislocation (P core) in GaP, by defect", "N in place of P at the dislocations of GaP, by dislocation"], "definition": "The defect's energy in the perfect crystal less that at its best place found at the core, each over the same cell without it, so that a positive value means attraction. The defect is defined by the atoms added and removed, and may take any shape. The main value has the Fermi level at the middle of each method's own gap, and on each side the charge that HSE06 makes stable there, among those found. The cores' own bands keep their filling.", "cell": "A periodic cell of 560 atoms, 15.4 Å long along the line, has two straight dislocations of opposite sign. Each lies 19 Å from the nearest other, and the cell was strained to cancel its mean stress, except along the line. The two cores are chemically unlike, and can carry opposite charges, which shifts each one's electrostatic potential. One dislocation takes the defect.", "method": "Plane-wave PAW DFT in our DFT code, at 0 K, with no vibrations or spin–orbit coupling. Every run has a cutoff of 330 eV (the middle of its fade, and below the program's default for many elements) and Gaussian smearing of 0.01 eV. r²SCAN relaxed the structures, at its own lattice. The values in HSE06 and a dielectric-dependent r²SCAN hybrid (10.7% exact exchange, which is 1/ε∞ in r²SCAN) are single points on those. Each supercell's energy follows our DFT code's search for lower electronic states, magnetic ones included. The reference is a perfect supercell of 576 atoms with the same length along the line. Forces are under 0.02 eV/Å, at the k-point (¼, ¼, ¼). Charged cells have Kumagai and Oba's correction, with r²SCAN's static permittivity (a mean of 11.4), and the two cells are aligned by the potential at the atoms farthest from the cores. A charge counts only where our own test finds its carriers bound to the defect, and not spread through the cell or along a core. A carrier that only a hybrid's own relaxation would trap is missed.", "search": "At the core the learned potential PET-MAD made 57 relaxations, from unlike sites and from random leaps. At each charge of the main search another learned potential relaxed 37 starts. DFT relaxed 17 structures: the lowest of those and some sites picked for their strain or bonding, and at other charges its own lowest and some with a bond opened. The perfect crystal was searched likewise, with 5 in DFT.", "known_errors": "This kind of calculation missed its small check against measurements. In Si, r²SCAN binds neutral O 44% and neutral B 90% more strongly than measured, and neutral Au 53% more weakly, though measurements average over sites. A weaker check of sites, mostly against images of nitride alloys, passed with 9 of 10: in eight cases in GaN, AlN and diamond (four from one experiment) r²SCAN puts the solute on the observed side of the core, as its size alone would, and in GaN it picks the dislocation that gathers more Al, but not the one that gathers more Mg. Binding energies in other hosts, and the charge levels, are unchecked. In 15 repeats, a cell with 1.8 times the atoms changed r²SCAN's binding by 0.025 eV (3%) on average, and by up to 0.08 eV (20%) for a charged dopant in GaAs. In 5, a longer line changed it by 0.016 eV (1%) on average. In 29 random cases, two searches from different seeds, one twice as wide and neither with exchanges of atoms, gave main values within 0.05 eV in 25. For a vacancy and an interstitial in SiC they differed by 0.6 and 0.7 eV (19 and 66%). In 6 cases the energy at some charge differed by over 0.1 eV, so the other charges and the levels are less sure. On 67 bindings in 14 semiconductors, r²SCAN in VASP differed by 0.024 eV (2%) on average, and at most by 0.18 eV (43%), for Cu in InP. That leaves out five in which VASP ended in another spin state, and those in which it gave no value. In 58 tests of r²SCAN, PBEsol and RPBE on small cells, these settings gave forces within 0.5% of those at 600 eV with the default cores.", "doubts": ["Some of these results are doubtful; see the notes after them."], "charge": {"at_the_core": 0, "in_the_perfect_crystal": 0}, "binding_energy_eV": {"r²SCAN": 1.63, "HSE06": 1.66, "dielectric-dependent r²SCAN hybrid": 1.7}, "by_charge": {"+2": {"r²SCAN at the core": "leaves holes in a band", "r²SCAN in the perfect crystal": "leaves holes in a band"}, "0": {"r²SCAN at the core": "4 Ga at 1.95–1.99 Å, 0.0 μB", "r²SCAN in the perfect crystal": "4 Ga at 2.05–2.06 Å, 0.0 μB", "binding_eV": {"r²SCAN": 1.63, "HSE06": 1.66}}, "−1": {"r²SCAN at the core": "3 Ga at 1.93–1.94 Å, 1.0 μB, but not stable while the clean core is neutral, so the core itself may hold these carriers", "r²SCAN in the perfect crystal": "4 Ga at 2.04–2.05 Å, 1.0 μB"}, "−2": {"r²SCAN at the core": "3 Ga at 1.87–1.88 Å, 0.0 μB, but not stable while the clean core is neutral, so the core itself may hold these carriers", "r²SCAN in the perfect crystal": "4 Ga at 2.04–2.05 Å, 0.0 μB, and metastable, as freeing carriers to a band gains 0.22 eV"}}, "charge_levels": {"about": "Transitions between the charges that count, in eV above the perfect crystal's valence edge, so with no shallow, hydrogen-like ones. HSE06 has only the charges that r²SCAN makes stable, or nearly so, in or near its gap, at the core or in the crystal. The core's are given only within the window in which the clean core stays neutral, as judged by the clean array's bands and by opening a bond to trap two carriers.", "r²SCAN": {"crystal's_gap": 1.85, "in_the_perfect_crystal": "none found", "window": [0.34, 1.14], "at_the_core": "none found", "binding_eV_with_the_Fermi_level_at_the_window's_ends": [1.63, 1.63]}, "HSE06": {"crystal's_gap": 2.23, "in_the_perfect_crystal": "none found", "window": [0.37, 1.59], "at_the_core": "none found", "binding_eV_with_the_Fermi_level_at_the_window's_ends": [1.66, 1.66]}}, "by_place": {"about": "r²SCAN's binding at each unlike place that it relaxed, with the charge 0 there and in the perfect crystal. ", "columns": ["x from the core's middle (Å)", "y", "the clean site's volume (% over the crystal's)", "nearest atoms", "binding (eV)"], "rows": [[0.0, 3.8, -10.9, "4 Ga at 1.95–1.99 Å", 1.63], [3.6, 3.5, -6.8, "4 Ga at 1.97–2.04 Å", 0.83], [-9.7, -7.9, -0.1, "4 Ga at 2.03–2.06 Å", 0.03, "between the dislocations"], [-1.1, 1.1, 0.9, "1 P + 3 Ga at 1.85–2.10 Å", -0.23], [2.8, -1.9, 11.5, "3 Ga at 1.91–1.94 Å", -0.44]]}, "structures_in_r²SCAN": {"about": "Of the main states. Atoms are given in Å from the guest, with z along the line, and at the core y normal to {001}. The crystal's nearest neighbours are 2.36 Å apart. A Löwdin charge depends on its basis, and suits only a comparison of the two places.", "clean_core": {"period_ang": 3.86, "in_7.71_ang_of_line": {"rings_of_3_4_5_or_7_atoms": {"5": 4, "7": 4}, "atoms_without_their_four_usual_neighbours": {"P bonded to 3 Ga and 1 P": 4}}, "shortest_and_longest_bonds_ang": {"Ga–P": [2.26, 2.55], "P–P": [2.24, 2.24]}, "least_and_greatest_bond_angle_deg": [94, 128]}, "at_the_core": {"ang_from_the_core's_middle": 3.8, "side": "the extra half-plane's (compressed)", "clean_site's_Voronoi_volume_percent_over_the_crystal's": -10.9, "clean_site's_neighbours": {"Ga": 4}, "nearest_atoms": "4 Ga at 1.95–1.99 Å", "ang_off_its_site": 0.08, "host_atoms_that_moved_over_0.3_bonds": 0, "Lowdin_charge_e": -0.76, "moment_added_to_the_cell_muB": 0.0, "atoms": ["N 0.00 0.00 0.00", "Ga -1.49 -1.26 0.00", "Ga 1.49 -1.26 0.00", "Ga 0.00 1.13 -1.64", "Ga 0.00 1.13 1.64", "P -1.12 -2.68 -1.89", "P -1.12 -2.68 1.89", "P 1.11 -2.68 -1.89", "P 1.11 -2.68 1.89", "P 3.53 -0.24 0.00", "P -3.54 -0.23 0.00", "P -1.88 2.46 -1.87", "P 1.88 2.46 -1.87", "P 1.88 2.46 1.87", "P -1.88 2.46 1.87", "P 0.00 0.10 -3.76", "P 0.00 0.10 3.76"]}, "in_the_perfect_crystal": {"nearest_atoms": "4 Ga at 2.05–2.06 Å", "ang_off_its_site": 0.0, "host_atoms_that_moved_over_0.3_bonds": 0, "Lowdin_charge_e": -0.72, "moment_added_to_the_cell_muB": 0.0, "relaxation_volume_from_the_cell's_pressure_ang3": -21.8, "atoms": ["N 0.00 0.00 0.00", "Ga 1.94 0.68 0.00", "Ga 0.00 -2.05 0.00", "Ga -0.97 0.68 1.68", "Ga -0.97 0.68 -1.68", "P 1.09 -3.07 -1.89", "P 1.09 -3.07 1.89", "P 3.26 0.00 1.89", "P 3.26 0.00 -1.89", "P -3.26 0.00 1.88", "P -3.26 0.00 -1.88", "P -1.08 3.07 1.88", "P -1.08 3.07 -1.88", "P -2.17 -3.07 0.00", "P 2.17 3.07 0.00", "P 0.00 0.00 3.78", "P 0.00 0.00 -3.78"]}}, "notes_on_the_results": {"doubts": ["So whatever happens over about 5 Å from a core may owe more to the cell than to a lone dislocation."]}, "run_times": ["r²SCAN relaxation of the host alone in the dipole's cell, with a search for lower electronic states, in our DFT code (560 atoms): 37 s on one H200.", "a search of a defect's sites and shapes, with the learned potential PET-MAD, 2 runs (560 to 576 atoms): 265 to 353 s each on 16 vCPUs (AMD EPYC).", "r²SCAN relaxation of the defect in the dipole's cell, with a search for lower electronic states, in our DFT code, 17 runs (560 atoms): 41 to 81 s each on one H100.", "relaxations with a learned potential, and not DFT, 8 runs (560 to 576 atoms): 5 to 9 s each on one shared H100.", "r²SCAN relaxation of the host after the guest has left, in the dipole's cell, with a search for lower electronic states, in our DFT code (560 atoms): 49 s on one H100.", "HSE06 single point of the defect in the dipole's cell, with a search for lower electronic states, in our DFT code, 2 runs (560 atoms): 87 to 97 s each on one H100.", "HSE06 single point of the host alone in the dipole's cell, with a search for lower electronic states, in our DFT code (560 atoms): 84 s on one H200.", "r²SCAN relaxation of carriers that the clean core traps, in the dipole's cell, with a search for lower electronic states, in our DFT code, 2 runs (560 atoms): 68 to 69 s each on one H200.", "dielectric-dependent r²SCAN hybrid single point of the defect in the dipole's cell, with a search for lower electronic states, in our DFT code (560 atoms): 114 s on one H100.", "dielectric-dependent r²SCAN hybrid single point of the host alone in the dipole's cell, with a search for lower electronic states, in our DFT code (560 atoms): 104 s on one H200.", "r²SCAN relaxation of the host alone in the perfect supercell, with a search for lower electronic states, in our DFT code (576 atoms): 35 s on one H200.", "r²SCAN relaxation of the defect in the perfect supercell, with a search for lower electronic states, in our DFT code, 5 runs (576 atoms): 45 to 160 s each on one H100.", "HSE06 single point of the defect in the perfect supercell, with a search for lower electronic states, in our DFT code, 3 runs (576 atoms): 93 to 228 s each on one H100.", "HSE06 single point of the host alone in the perfect supercell, with a search for lower electronic states, in our DFT code (576 atoms): 79 s on one H200.", "dielectric-dependent r²SCAN hybrid single point of the defect in the perfect supercell, with a search for lower electronic states, in our DFT code (576 atoms): 127 s on one H100.", "dielectric-dependent r²SCAN hybrid single point of the host alone in the perfect supercell, with a search for lower electronic states, in our DFT code (576 atoms): 112 s on one H200."]}